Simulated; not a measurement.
{"formula": "Co5Pt2", "space_group": "C2/m", "property": "magnetic moments under pressure", "method": {"name": "r²SCAN, from cells of slightly less and more volume with the shape and atoms relaxed, at 0 K", "program": "dft", "known_error": "In our tests of r²SCAN on three strongly magnetic metals, the net moment's fall with pressure was within 12% of the measured one in two of them, but three times too small in YFe₂, and in 29 crystals whose d ln m/d ln V was 1 or more, another meta-GGA found no magnetic order in half, and typically differed by a factor of two in the rest."}, "notes": ["The values leave out spin–orbit coupling.", "The remaining notes are on the crystal's structure and ground state.", "r²SCAN puts the magnetic metals Cr, Fe and Co too low in energy beside many of their compounds, so one that has been made can seem unstable, most of all where that element is among its competing phases.", "r²SCAN can give a metal moments that are too large, or that the real one lacks, and can choose the wrong order."], "structure": {"cell": {"a": 8.197, "b": 3.654, "c": 5.804, "beta": 98.7}, "sites": [["Co", "2a", 0, 0, 0], ["Co", "4i", 0.1498, 0, 0.4258], ["Co", "4i", 0.2865, 0, 0.8563], ["Pt", "4i", 0.4278, 0, 0.2789]], "relaxed_in": "r²SCAN", "starting_structure": "a calculated one from the Alexandria database"}, "values": {"log_moment_slope_with_log_volume": 0.47, "hydrostatic_bulk_modulus_GPa": 217}, "ground_state": {"method": "r²SCAN", "program": "dft", "energy_above_hull_meV_per_atom": 56, "magnetic_order": "ferromagnetic"}, "notes_on_the_results": {"notes": ["With 2% less and more volume (steps of 0.02 in ln V), and the shape and atoms relaxed, in the same magnetic order, the pressure changes by +4.57 and −4.12 GPa, which is a bulk modulus of 217 GPa. Each 1% of volume changes a by 0.29%, b by 0.39% and c by 0.32%, and the angles too.", "The integral of the spin density's size, which is 1.69 μB per atom, changes by −0.97% when squeezed and by +0.90% when stretched, so d ln m/d ln V is 0.47. The net moment changes by −0.094 and +0.086 μB per formula unit."]}, "run_times": {"this_property": ["r²SCAN relaxation in a fixed cell, 9 runs (7 atoms, 980 k-points, spin-polarised): from 33 s (3 steps) to 59 s (5 steps) on 16 vCPUs (AMD EPYC), summing to 6.3 min."]}}